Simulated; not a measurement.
{"formula": "Zr3Nb3Ni16Ge7", "space_group": "Fm-3m", "property": "random alloy", "of": {"alloy": "(Zr1-xNbx)6Ni16Ge7", "x": 0.5}, "method": {"name": "r²SCAN on a special quasirandom cell of 87 atoms, at 0 K and without the entropy of mixing", "program": "The DFT code, and icet 4.0 for the arrangement", "known_error": "We have no test on such alloys, and in our tests on eight alloys of two metals, the mixing energy missed the measured or fitted one by 17 meV per atom on average, and by 48 in Cu–Au."}, "notes": ["Neither end member was found to have moments, and the cell was calculated without spin."], "values": {"mixing_energy_meV_per_atom": -1.0, "interaction_parameter_eV_per_shared_site": -0.019, "formation_energy_eV_per_atom": -0.495, "density_g_per_cm3": 8.82, "volume_Å3_per_atom": 12.98, "volume_above_vegards_law_percent": 0.0}, "structure": {"cell": {"a": 11.461}, "sites": [[{"Zr": 0.5, "Nb": 0.5}, "24e", 0.2942, 0, 0], ["Ni", "32f", 0.1178, 0.1178, 0.1178], ["Ni", "32f", 0.3316, 0.3316, 0.3316], ["Ge", "4a", 0, 0, 0], ["Ge", "24d", 0, 0.25, 0.25]], "relaxed_in": "r²SCAN", "starting_structure": "one between the relaxed Zr6Ni16Ge7 and Nb6Ni16Ge7, both begun in the structure of Zr6Ni16Ge7, which is a calculated one from the Materials Project"}, "ground_state": {"method": "r²SCAN", "program": "dft", "energy_above_hull_meV_per_atom": 0}, "notes_on_the_results": {"notes": ["The mixing energy takes the end members on the cell's own k-points, and would be −1.1 meV per atom with them on their usual meshes. In our tests on small cells of metals, the k-points left errors of up to 4 meV per atom in the mixing energy.", "The structure is the supercell's average, in Zr6Ni16Ge7's symmetry, and the atoms lie up to 0.06 Å from its sites. A learned potential took the relaxation's first steps, and DFT finished it.", "The formation energy is relative to bcc Nb, ω-Zr (lower in r²SCAN than its usual form), ferromagnetic fcc Ni and diamond Ge."]}, "run_times": {"this_property": ["r²SCAN single point, 4 runs (29 atoms): from 17 s (108 k-points, light settings) to 40 s (6×6×6 k-mesh) on 4 vCPUs (AMD EPYC), summing to 1.7 min.", "r²SCAN single point, 11 runs (spin-polarised, light settings): from 12 s (29 atoms, 5×5×5 k-mesh) to 66 s (58 atoms, 54 k-points) on 16 vCPUs (AMD EPYC), summing to 4.8 min.", "r²SCAN relaxation (29 atoms, 5×5×5 k-mesh, 5 steps): 12 s on 16 vCPUs (AMD EPYC).", "r²SCAN single point with band energies (29 atoms, 5×5×5 k-mesh, bands at 29 k-points): 16 s on 16 vCPUs (AMD EPYC).", "The learned potential PET-OMat, first guess at the structure, which DFT may not use (29 atoms): 9 s on 4 vCPUs (AMD EPYC).", "r²SCAN single point, 4 runs (29 atoms): from 15 s (5×5×5 k-mesh, light settings) to 34 s (3×3×3 k-mesh, spin-polarised) on 4 vCPUs (AMD EPYC), summing to 96 s.", "r²SCAN single point, 11 runs: from 12 s (29 atoms, 5×5×5 k-mesh, spin-polarised, light settings) to 6.7 min (87 atoms, 96 k-points) on 16 vCPUs (AMD EPYC), summing to 15 min.", "r²SCAN relaxation, 2 runs: 19 s (29 atoms, 5×5×5 k-mesh, 6 steps) and 5.5 min (87 atoms, 50 k-points, 4 steps) on 16 vCPUs (AMD EPYC).", "r²SCAN single point with band energies (29 atoms, 5×5×5 k-mesh, bands at 29 k-points): 14 s on 16 vCPUs (AMD EPYC).", "The learned potential PET-MAD, relaxations of the shaken end members, with the choice of their supercell (87 atoms): 64 s on 4 vCPUs (AMD EPYC).", "icet and the learned potential PET-MAD, search for a special quasirandom structure, and its relaxation to start DFT from (87 atoms): 37 s on 4 vCPUs (AMD EPYC).", "Together these used 7.2 vCPU-hours.", "Its runs, timed or not, include those on its pure end members."]}}